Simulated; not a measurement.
{"formula": "Mg5In4Sn2", "space_group": "Pbam", "property": "orbital make-up of the electronic states", "method": {"name": "r²SCAN, with Löwdin's projections of the states", "program": "our DFT code", "known_error": "In our tests on 61 crystals, our DFT code and VASP agreed within 0.05 eV on a centre and 1 point on a share nine times in ten, but another choice of orbitals often changes a share by 10 to 60% of itself, and typically moves a centre by 0.1 eV, or by 0.3 for an early metal's d and 0.7 for a metal's p."}, "notes": ["Our DFT code projects the states on free atoms' orbitals, made orthogonal by Löwdin's method, and our own script averages over energy, so counts and shares are approximate.", "A shell's centre is the mean energy of the middle 80% of its filled states, over all its element's atoms, and its marks are the means around their 10% and 90% points. Its count includes its share of the bonds, so a formally empty shell has one too.", "Energies are from the Fermi level, and states are counted down to −17 eV. A shell may have gaps between its marks, so its centre is a mean and needn't be a level. Weight in a distant band can pull a mark far out, and the centre too.", "Densities of states are of both spins, and are converged to about 5%, except beside narrow peaks and in dips. Those at the Fermi level are averaged over about 0.1 eV, so beside a steep edge they take in its tail.", "The rest of the states lies in shells that aren't named, such as most elements' outer s, or in no orbital, as between the atoms. Most metals' empty p shells aren't projected on, so their neighbours' counts and shares take in part of that weight.", "These states are calculated without spin–orbit coupling, which would split In 5p and Sn 5p."], "values": {"filled_shells": {"In 5s": {"electrons_per_atom": 1.4, "centre_eV": -5.41, "lower_mark_eV": -8.7, "upper_mark_eV": -1.4}, "In 5p": {"electrons_per_atom": 2.6, "centre_eV": -3.16, "lower_mark_eV": -7.4, "upper_mark_eV": -0.6}, "Sn 5s": {"electrons_per_atom": 1.6, "centre_eV": -7.21, "lower_mark_eV": -9.4, "upper_mark_eV": -2.3}, "Sn 5p": {"electrons_per_atom": 3.3, "centre_eV": -2.75, "lower_mark_eV": -6.1, "upper_mark_eV": -0.6}}, "states_at_the_fermi_level_per_eV_per_atom": 0.38, "mean_states_per_eV_per_atom_in_ranges_from_the_fermi_level": {"−1.5 to 0 eV": 0.38, "−0.3 to 0 eV": 0.37, "0 to 0.3 eV": 0.33, "0 to 1.5 eV": 0.4}, "shares_at_the_fermi_level_percent": {"In 5p": 40, "Sn 5p": 24, "In 5s": 10, "Sn 5s": 3, "the rest": 23}, "states_at_the_fermi_level_per_eV_per_atom_of_its_element": {"In 5s": 0.11, "In 5p": 0.42, "Sn 5s": 0.07, "Sn 5p": 0.49}}, "structure": {"cell": {"a": 7.077, "b": 17.01, "c": 4.378}, "sites": [["Mg", "2a", 0, 0, 0], ["Mg", "4g", 0.0996, 0.4133, 0], ["Mg", "4g", 0.1974, 0.1855, 0], ["In", "4h", 0.0984, 0.8776, 0.5], ["In", "4h", 0.1967, 0.5454, 0.5], ["Sn", "4h", 0.0191, 0.2938, 0.5]], "relaxed_in": "r²SCAN", "starting_structure": "a calculated one from the Alexandria database"}, "ground_state": {"method": "r²SCAN", "program": "our DFT code", "energy_above_hull_meV_per_atom": 87, "magnetic_order": "none"}, "notes_on_the_results": {"notes": ["Within 1.5 eV of the Fermi level the density of states, per eV and atom and averaged over about 0.1 eV, is highest (0.45) at +1.05 eV. Within 1.5 eV of the Fermi level it is lowest (0.33) at +0.15 eV."]}, "run_times": {"this_property": ["Our DFT code, r²SCAN single point with density of states (22 atoms, 120 k-points, 600-point k-mesh for the density of states): 1.8 min on 16 vCPUs (Intel Xeon)."]}}